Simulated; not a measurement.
{"formula": "MgAg3Zn2", "space_group": "Cmmm", "property": "electric field gradients and quadrupole couplings", "method": {"name": "r²SCAN", "program": "dft", "known_error": "In our tests on 74 crystals, 83 quadrupole couplings of various elements lay typically 10% from the measured ones, and within 25% four times in five, though small ones can be far off."}, "notes": ["The gradients are for atoms at rest. Vzz is the tensor's principal value of largest size. A coupling is the size of eQVzz/h, for the isotope's tabulated quadrupole moment Q (Stone, IAEA, INDC(NDS)-0833, 2021). A site's number counts its element's sites in the structure's order."], "caution": "Some of these results are doubtful; see the notes after them.", "values": {"sites": {"Mg": {"Vzz_1e21_V_per_m2": 0.31, "asymmetry": 0.67, "isotope": "25Mg", "quadrupole_coupling_size_MHz": 1.47, "highest_NQR_line_MHz": 0.411}, "Ag1": {"Vzz_1e21_V_per_m2": 3.21, "asymmetry": 0.18}, "Ag2": {"Vzz_1e21_V_per_m2": -1.43, "asymmetry": 0.28}, "Zn": {"Vzz_1e21_V_per_m2": -0.71, "asymmetry": 0.47, "Vzz_axis": "along b", "isotope": "67Zn", "quadrupole_coupling_size_MHz": 2.08, "highest_NQR_line_MHz": 0.6}}}, "structure": {"cell": {"a": 4.502, "b": 13.423, "c": 3.226}, "sites": [["Mg", "2a", 0, 0, 0], ["Ag", "2c", 0.5, 0, 0.5], ["Ag", "4j", 0, 0.1752, 0.5], ["Zn", "4i", 0, 0.339, 0]], "relaxed_in": "r²SCAN", "starting_structure": "a calculated one from the Alexandria database"}, "ground_state": {"method": "r²SCAN", "program": "dft", "energy_above_hull_meV_per_atom": 17, "magnetic_order": "none"}, "notes_on_the_results": {"notes": ["At Zn, a coarser mesh of k-points changes the gradient by 10%.", "At Mg, Ag1 and Ag2, a coarser mesh of k-points may change the gradient by up to a quarter, or by 0.04 × 10²¹ V/m² where it is small."]}, "run_times": {"this_property": ["r²SCAN single point with electric field gradients (6 atoms, 3,888 k-points): 18 s on 16 vCPUs (AMD EPYC).", "r²SCAN single point with electric field gradients (6 atoms, 1,920 k-points): 24 s on 4 vCPUs (AMD EPYC).", "Together these used 6.4 vCPU-minutes."]}}